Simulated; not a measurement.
{"property": "binding energies and charge levels of a defect pair", "host": "zinc-blende CdTe", "formula": "CdTe", "space_group": "F-43m", "defect": "Ga on a site of Cd next to a vacancy of Cd", "symbol": "Ga_Cd–v_Cd", "method": "The defects' values and the gaps are calculated by DFT, and not measured. The main ones are the hybrid HSE06's, with r²SCAN's beside them where those were obtained. The program is the DFT code, a plane-wave PAW code, at 420 eV, with one mean-value k-point in each supercell. In every functional the cell is held at r²SCAN's lattice, and the host's sites and the distances between them are r²SCAN's. At each charge r²SCAN relaxed many starts in the small cell (sites, bonds made or broken, spins and random moves), and the best of those in the main cell. HSE06 then relaxed the best few at the charges that might be stable, with further starts where a carrier might settle on one atom. Charged cells have Kumagai and Oba's correction (Phys. Rev. B 89, 195205), by our own code, with the static permittivity. Band edges are the perfect crystal's in the same functional, a hybrid's from a coarse mesh plus r²SCAN's change to a fine one, and they aren't shifted to the measured gap. As a check of the size, r²SCAN's lowest structures were relaxed again in the large cell. There is no spin–orbit coupling, dispersion term or vibrational energy. Each run's spin is collinear and fixed. Open shells with no net spin were tried only on dangling bonds in a covalent crystal, or where some moments had turned over by themselves. Holes on separate anions were mostly tried only with parallel spins, so their net spin is undecided.", "known_error": "Against 60 measured levels of pairs, most of them in Si and none a deep one in an oxide, this method's HSE06 missed by 0.09 eV on average and by at most 0.42, so close levels or spins may be in the wrong order, and 14 of the 60 came out metastable or at or beyond a band's edge. Against 18 measured binding energies HSE06 missed by 0.21 eV on average and by at most 0.74, nearly always binding too strongly. Other functionals' values weren't checked against measurements. Levels in wide-gap oxides and nitrides are probably less sure, since they move with the share of exact exchange. The large cell moved about 95% of r²SCAN's levels and bindings by 0.09 eV or less, though it tends to move a layered host's further. Searching 61 defects again, with three times the random moves, found a lower state in HSE06 for 5 of them, by 0.2 to 0.5 eV, and at 7 of 183 stable charges.", "definitions": "The two parts are nearest neighbours of their kinds of site, and an interstitial lies beside its partner or on an atom beside it. A binding energy is the separate parts' energy less the pair's, so it's positive where they attract. At a fixed charge the parts share it in the cheapest way that their counted states allow, which may leave a hole (h⁺) or an electron (e⁻) to the crystal. At a given Fermi level each has its own stable charge, and electrons come and go at that level. A neutral defect is the lowest of its neutral state and its charged ones with their carriers given to the crystal, at the band's edge or self-trapped. Each charge has the lowest sites, shape and spin that were found for it, so a level may join states on unlike sites. Levels are thermodynamic. Stable charges, structures and unlabelled values are HSE06's. A level at or just beyond an edge is of a localised state, and may lie inside the real gap, above all where HSE06's is too narrow. Another functional's values are for the same charges, from its own valence band, and may lie outside its own gap. They're left out where no such state was obtained in it, or its lowest isn't counted. A state isn't counted if a carrier has over 30% of its weight spread on the far half of the atoms, so shallow, hydrogen-like levels are missing, and such a donor or acceptor shows as charged across the gap. Nor is one in which the host breaks down at an extreme charge, by joining its anions with more holes than the parts bring or by further atoms leaving their sites, though most that have a milder charge's shape do count, as do most pairs with v_O at +2. Such states weren't searched in full. A state's energy is its cell's less the perfect cell's, with its electrons exchanged at the valence band's top and no reservoir for its atoms. Its nearest atoms are in Å from its middle. An atom's moment is the spin in its share of the cell, which can be a neighbour's dangling bond's. A small v is a vacancy.", "notes_with_values_in_HSE06_unless_they_name_another_method": ["Some of these results are doubtful; see the notes after them."], "band_gap_eV": {"HSE06": 1.51, "r2SCAN": 1.17}, "binding_energies": {"at_fixed_charge": [{"reaction": "Ga_Cd(+1) + v_Cd(0) → Ga_Cd–v_Cd(+1)", "binding_eV": {"HSE06": 0.23, "r2SCAN": 0.2, "r2SCAN_in_the_large_cell": 0.22}}, {"reaction": "Ga_Cd(+1) + v_Cd(-2) → Ga_Cd–v_Cd(-1)", "binding_eV": {"HSE06": 0.66, "r2SCAN": 0.63, "r2SCAN_in_the_large_cell": 0.63}}], "by_fermi_level_in_HSE06": [{"fermi_level": "the valence band's top", "reaction": "Ga_Cd(+1) + v_Cd(0) → Ga_Cd–v_Cd(+1)", "doubt": "Undecided, since in HSE06 it would move by -0.4 eV with the rearranged states that aren't counted.", "binding_eV": {"HSE06": 0.23}}, {"fermi_level": "mid-gap", "reaction": "Ga_Cd(+1) + v_Cd(-2) → Ga_Cd–v_Cd(-1)", "binding_eV": {"HSE06": 0.66}}, {"fermi_level": "the conduction band's bottom", "reaction": "Ga_Cd(+1) + v_Cd(-2) → Ga_Cd–v_Cd(-1)", "binding_eV": {"HSE06": 0.66}}], "between_neutral_defects_in_HSE06": {"binding_eV": {"HSE06": 1.3}, "with_their_carriers_in_the_crystal": ["Ga_Cd(+1)"]}}, "stable_charges_in_HSE06": [1, -1], "charge_transition_levels": [{"transition": "(+1/-1)", "above_valence_band_eV": {"HSE06": 0.33, "r2SCAN": 0.01, "r2SCAN_in_the_large_cell": 0.01}, "below_conduction_band_in_HSE06_eV": 1.18}], "levels_of_metastable_charges_between": [{"transition": "(+1/0)", "above_valence_band_eV": {"HSE06": 0.44, "r2SCAN": -0.1}, "below_conduction_band_in_HSE06_eV": 1.07}, {"transition": "(0/-1)", "above_valence_band_eV": {"HSE06": 0.22, "r2SCAN": 0.13}, "below_conduction_band_in_HSE06_eV": 1.3}], "parts_alone": {"Ga_Cd": {"stable_charges_in_HSE06": [1], "charge_transition_levels": []}, "v_Cd": {"stable_charges_in_HSE06": [0, -2], "charge_transition_levels": [{"transition": "(0/-2)", "above_valence_band_eV": {"HSE06": 0.54, "r2SCAN": 0.23, "r2SCAN_in_the_large_cell": 0.22}, "below_conduction_band_in_HSE06_eV": 0.97}], "levels_of_metastable_charges_between": [{"transition": "(0/-1)", "above_valence_band_eV": {"HSE06": 0.65, "r2SCAN": 0.14, "r2SCAN_in_the_large_cell": 0.12}, "below_conduction_band_in_HSE06_eV": 0.87}, {"transition": "(-1/-2)", "above_valence_band_eV": {"HSE06": 0.44, "r2SCAN": 0.32, "r2SCAN_in_the_large_cell": 0.32}, "below_conduction_band_in_HSE06_eV": 1.07}]}}, "states": [{"method": "HSE06", "charge": 1, "stable_for_fermi_levels_eV": [0.0, 0.33], "net_spin_μB": 0, "structure": "One Ga lies on a 4-fold site of Cd, with 4 Te at 2.61 to 2.70 Å. A 4-fold site of Cd is empty, 4.61 Å from the Ga. Of the host's other atoms, these have drawn together: Te–Te from 4.64 to 2.78 Å. Of the host's other atoms, these have drawn apart: Cd–Te from 2.84 to 4.27 Å and Cd–Te from 2.84 to 4.27 Å.", "energy_eV": {"HSE06": 12735.15}, "of_which_Kumagai_Oba_correction_eV": 0.016, "nearest_atoms": ["Ga -1.63 0.05 -1.63", "Te 0.66 -1.74 2.62", "Te 2.63 -1.74 0.66", "Te 3.12 1.47 3.12", "Te -0.04 1.36 -0.04", "Te -3.21 1.50 -3.21", "Te -3.13 -1.60 -0.11", "Te -0.11 -1.60 -3.13", "Cd 5.26 0.36 -1.96", "Cd -1.96 0.36 5.26"], "next_state_found": {"method": "HSE06", "higher_by_eV": {"HSE06": 0.21}, "net_spin_μB": 0, "structure": "One Ga lies on a 4-fold site of Cd, with 4 Te at 2.61 to 2.69 Å. A 4-fold site of Cd is empty, 4.61 Å from the Ga. Of the host's other atoms, these have drawn together: Te–Te from 4.64 to 2.79 Å. Of the host's other atoms, these have drawn apart: Te–Cd from 2.84 to 4.47 Å."}}, {"method": "HSE06", "charge": 0, "stable_for_fermi_levels_eV": null, "net_spin_μB": 1, "structure": "One Ga lies on a 4-fold site of Cd, with 4 Te at 2.61 to 2.69 Å. A 4-fold site of Cd is empty, 4.61 Å from the Ga. Its largest moments, in μB, are 0.65 on Te.", "energy_eV": {"HSE06": 12735.593}, "of_which_Kumagai_Oba_correction_eV": 0}, {"method": "HSE06", "charge": -1, "stable_for_fermi_levels_eV": [0.33, 1.51], "net_spin_μB": 0, "structure": "One Ga lies on a 4-fold site of Cd, with 4 Te at 2.61 to 2.69 Å. A 4-fold site of Cd is empty, 4.60 Å from the Ga.", "energy_eV": {"HSE06": 12735.809}, "of_which_Kumagai_Oba_correction_eV": 0.163, "nearest_atoms": ["Ga -1.63 -0.04 1.63", "Te 0.17 1.49 -3.11", "Te 3.11 1.50 -0.17", "Te 3.10 -1.45 -3.10", "Te -0.04 -1.35 0.03", "Te -3.21 -1.51 3.22", "Te -3.17 1.57 0.11", "Te -0.11 1.57 3.17"]}], "search": {"charges_tried": [-3, -2, -1, 0, 1, 2, 3], "r2SCAN_relaxations_in_the_small_cell": 367, "r2SCAN_relaxations_in_the_main_cell": 34, "HSE06_relaxations": 13}, "host_crystal": {"lattice": "relaxed in r²SCAN", "primitive_cell_Å": ["3.2787 -3.2787 0.0000", "-3.2787 0.0000 -3.2787", "3.2787 3.2787 0.0000"], "atoms_Å": ["Cd 0.0000 0.0000 0.0000", "Te 1.6394 -1.6394 -1.6393"], "static_permittivity_in_r2SCAN_xx_yy_zz": [10.7, 10.7, 10.7], "supercells": {"small": {"atoms": 64, "nearest_image_Å": 13.1}, "main": {"atoms": 216, "nearest_image_Å": 19.7, "matrix": [[-3, -6, -3], [-3, 0, 3], [-3, 0, -3]], "k_point": [0.23, -0.23, -0.25]}, "large": {"atoms": 304, "nearest_image_Å": 24.1}}}, "notes_on_the_results": {"notes_with_values_in_HSE06_unless_they_name_another_method": ["Ga_Cd–v_Cd(+3) has a state in which atoms of the host have joined or left their sites to take the further holes, which isn't counted. It would lie under the less positive charges for a Fermi level below 0.06 eV.", "v_Cd(+2) has a state in which atoms of the host have joined or left their sites to take the further holes, which isn't counted. It would lie under the less positive charges for a Fermi level below 0.26 eV."]}, "run_times": ["search of many r²SCAN relaxations, four at a time, in the small cell, 12 runs (63 to 64 atoms): 2,829 to 4,879 s each on 16 vCPUs (AMD EPYC).", "r²SCAN relaxation, in the main cell, 35 runs: 7 to 42 s each on one H100.", "HSE06 band edges, in the primitive cell (2 atoms): 16 s on 32 vCPUs (AMD EPYC).", "r²SCAN band edges, in the primitive cell, 2 runs (2 atoms): 8 to 29 s each on 32 vCPUs (AMD EPYC).", "HSE06 relaxation, in the main cell, 14 runs: 29 to 134 s each on one H100.", "r²SCAN relaxation, in the large cell, 3 runs: 12 to 19 s each on one H100."]}